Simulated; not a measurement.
{"material": "rutile TiO₂ with 1 Y for Ti and 1 interstitial H in 8 formula units, in the lowest arrangement found, stress-free", "wanted": "its permittivity, soft modes and gap, as a capacitor's dielectric", "series": ["rutile TiO₂ with 1 M for Ti and 1 interstitial H in 8 formula units, in the lowest arrangement found, stress-free: M changes", "rutile TiO₂ with n times 1 Y for Ti and 1 interstitial H, in the lowest arrangement found, stress-free: the share changes", "rutile TiO₂ with 1 Y for Ti in 8 formula units, made neutral, in the lowest arrangement found, stress-free: what makes it neutral changes"], "method": "Plane-wave PAW DFT in VASP 6.6.1 (a patched build, r10), at 0 K and without spin, in a neutral periodic cell, Ti₇YHO₁₆. It has a cutoff of 600 eV, mostly the GW potentials, a correction for Pulay stress, and 16 k-points, moved a quarter of a step off Γ. The learned potential PET-MAD relaxed all 5 distinct arrangements of the added and missing atoms. It then searched for distortions from 184 shaken starts, and PBEsol relaxed its lowest 3 minima and went on from the lowest. The arrangements had two searches, of which the second and longer favoured symmetric ones, and replaced the first only if PBEsol put it 3 meV per formula unit lower. Each functional relaxed the atoms and the lattice itself, and went on downhill wherever a vibration at Γ was unstable, alone or with a strain, whose stiffness was taken from the learned potential. So only distortions with this cell's period were tried. Force constants are by central differences: along all 72 directions in PBEsol, and along the soft and polar ones (12 in r²SCAN+rVV10 and 15 in the LDA) in the others, with PBEsol's between the rest. Optical permittivities and Born charges are by perturbation theory, which VASP doesn't have for meta-GGAs. So each permittivity that is labelled r²SCAN+rVV10 has that functional's structure and forces, but PBEsol's optical part and Born charges on that structure. For fields of 1 MV/cm, the atoms are relaxed at fixed strain under the field's forces on their zero-field Born charges, with the symmetry that the field leaves. Gaps are on a finer mesh through Γ. A hybrid's is for the r²SCAN+rVV10 structure, as PBEsol's gap there plus the hybrid's change from it on a coarse mesh. The dielectric-dependent hybrid is PBE0 with its share of exact exchange set to 1 over PBEsol's mean optical permittivity there.", "definitions": "Permittivities are relative and at fixed strain, for one domain with classical ions at 0 K, and have no part from moving walls, hopping defects or carriers. a, b and c are the conventional axes of the ideal rutile structure, as this cell deforms them. Where it shears them, values along a, b and c are along the three perpendicular directions that lie nearest to them. A mean is a third of the trace. A numerical range is for every force constant being 0.1 eV/Å² stiffer or softer, and a permittivity is given as over a value where a direction that carries a dipole is too flat to resolve. The permittivity between two fields is the change in electric displacement over the change in field, each applied to the relaxed cell. An axis's soft mode is the lowest transverse vibration that gives at least a tenth of the ions' permittivity along it, or else the one that gives most. Where several give about a tenth, a slight change in the forces can change which that is. A negative frequency is an imaginary one. A polar distortion is one that allows a polarisation which the ions on their ideal sites wouldn't, and may be only a dopant's off-centring. Shifts are from the nearest ideal sites, less the anions' mean shift. Their polarisation has no part from the electrons, and includes that of the atoms that move around a dopant or vacancy, which isn't ferroelectricity. Space groups hold within 0.012 Å, and coordinations are Hoppe's effective ones. A cell's framework is the bonds of the cations on Ti's sites, up to 1.3 times each one's mean length. The cell counts as its phase while it keeps most of the ideal framework's bonds, gains few others, and keeps roughly its shape, so it may be tilted, distorted, or rebuilt around a dopant.", "known_errors": ["Against measurements, where the first method is judged by marks that were set beforehand. In these checks alone, a cell with any polar distortion counts as having a 1/ε of 0, since none of the measured crystals is ferroelectric.", "1/ε of rutile, anatase, SnO₂ and GeO₂ at room temperature, in r²SCAN+rVV10, PBEsol and the LDA: 7 values are off by a mean 27%, 31% and 21%, or with signs −23%, −31% and −19% (mark 20%). That misses.", "1/ε of rutile, titanates and BaZrO₃ under 50 K, in r²SCAN+rVV10, PBEsol and the LDA: 6 values are off by a mean 32%, 49% and 31%, or with signs −27%, −49% and −2.7% (mark 20%). That misses.", "1/ε between undoped oxides or their axes, in r²SCAN+rVV10, PBEsol and the LDA: 20 changes are off by 23%, 24% and 26% of their mean size (mark 50%); the sign is right in 20, 20 and 20 of 20 (mark 80%). That passes. Scored again afterwards, with each polar cell's own permittivity: 20 changes are off by 24%, 26% and 26% of their mean size; the sign is right in 20, 19 and 20 of 20.", "1/ε with doping or alloying, in rutile, perovskites and MgO, where Al in rutile has only a sign, in r²SCAN+rVV10, PBEsol and the LDA: 7 changes are off by 132%, 122% and 136% of their mean size (mark 50%); the sign is right in 8, 5 and 7 of 10 (mark 80%). That misses. Scored again afterwards, with each polar cell's own permittivity: 7 changes are off by 62%, 72% and 63% of their mean size; the sign is right in 8, 6 and 7 of 10.", "SrTiO₃'s permittivity between ±1 MV/cm at room temperature, from a fit that is probably extrapolated, and which of two directions in rutile a field lowers more, in r²SCAN+rVV10, PBEsol and the LDA: 1 value is off by 39%, 54% and 17%, or with signs 39%, 54% and 17% (mark 30%); the sign is right in 1, 1 and 1 of 1 (mark 100%). That misses.", "Undoped oxides' soft modes at room temperature, in r²SCAN+rVV10, PBEsol and the LDA: 11 values are off by a mean 17%, 27% and 15%, or with signs −14%, −27% and −9% (mark 15%). That misses.", "Undoped oxides' lattice constants at room temperature, in r²SCAN+rVV10, PBEsol and the LDA: 12 values are off by a mean 0.2%, 0.3% and 1.2%, or with signs −0.2%, −0.3% and −1.2% (mark 0.5%). That passes.", "Undoped oxides' optical permittivity, which for the first method is PBEsol's on its structure, in r²SCAN+rVV10, PBEsol and the LDA: 7 values are off by a mean 15%, 16% and 15%, or with signs 15%, 16% and 15% (mark 10%). That misses.", "Undoped oxides' gaps, mostly optical ones, in HSE06, the dielectric-dependent hybrid, r²SCAN+rVV10, PBEsol and the LDA: 18 values are off by a mean 8%, 6%, 29%, 42% and 40%, or with signs −2.6%, 3.0%, −29%, −42% and −40% (mark 10%); 11 changes are off by 38%, 20%, 38%, 48% and 43% of their mean size (mark 50%); the sign is right in 10, 11, 10, 9 and 10 of 11 (mark 80%). That passes.", "Undoped rutile TiO₂ is much too soft here. Its permittivity in r²SCAN+rVV10 is about 270 along a and 440 along c, against a measured 90 and 167 at room temperature, and 115 and 251 at 4 K (Samara and Peercy). So it probably turns polar too readily with strain or dopants. In PBEsol even the stress-free crystal distorts, by its vibration at (½, ½, ¼), which the real one doesn't.", "A ferroelectric cell's permittivity is that of one frozen domain. So a dopant or strain that makes it more polar can lower it here, and yet raise it at room temperature, by bringing the Curie point nearer. No such permittivity has a check against measurements.", "A finer k-mesh moved a soft mode's force constant by up to 0.1 eV/Å² in rutile, anatase and SrTiO₃, which is about 3% of a permittivity of 100, and 30% of one of 1,000. Equivalent axes can differ by as much. Four cases were repeated whole on finer meshes, which moved their gaps by under 1%.", "In the first 63 repeats in Quantum ESPRESSO, with other potentials, PBEsol's 1/ε differed by a median 3%. Soft crystals differed more: KTaO₃'s permittivity was about 330 here and 2,500 there, and BaO's 109 and 75.", "A doped cell is one arrangement, and not an average over them. So the arrangement, and the cell's shape, can decide the sign of a change, and of a trend with the share.", "The learned potential slightly favours polar forms. Of the first 135 cells that were searched again from another seed, two ended lower, by 1 and 4 meV per formula unit. "], "doubts": ["Some of these results are doubtful; see the notes after them."], "static_permittivity_along_a_b_c": {"r²SCAN+rVV10": [65.6, 61.2, 71.6], "PBEsol": [67.5, 60.7, 76.7], "LDA": [66.7, 59.3, 75.8]}, "mean_static_permittivity": {"r²SCAN+rVV10": 66.1, "PBEsol": 68.3, "LDA": 67.3}, "principal_static_permittivities": {"r²SCAN+rVV10": [29.0, 70.0, 99.4], "PBEsol": [27.9, 74.1, 103], "LDA": [33.3, 73.3, 95.2]}, "optical_permittivity_along_a_b_c": {"PBEsol on the r²SCAN+rVV10 structure": [6.26, 6.2, 7.05], "PBEsol": [6.17, 6.12, 6.98], "LDA": [6.44, 6.38, 7.2]}, "along c (the most polarisable axis in PBEsol)": {"static_permittivity's_numerical_range": {"r²SCAN+rVV10": [69.5, 74.0], "PBEsol": [74.0, 79.7], "LDA": [73.5, 78.3]}, "permittivity_between_fields_of_±1_MV_per_cm": {"r²SCAN+rVV10": 71.6, "PBEsol": 76.7, "LDA": 75.5}, "polarisation_gained_in_each_field_uC_per_cm2": {"r²SCAN+rVV10": [6.09, 6.41], "PBEsol": [6.49, 6.91], "LDA": [6.47, 6.73]}, "energy_stored_in_each_field_J_per_cm3": {"r²SCAN+rVV10": [3.01, 3.23], "PBEsol": [3.2, 3.48], "LDA": [3.2, 3.37]}}, "soft_mode_along_a_b_c_per_cm": {"r²SCAN+rVV10": [181, 181, 108], "PBEsol": [178, 178, 103], "LDA": [184, 184, 108]}, "its_share_of_the_ions'_permittivity": {"r²SCAN+rVV10": [0.54, 0.57, 0.26], "PBEsol": [0.54, 0.59, 0.18], "LDA": [0.34, 0.18, 0.31]}, "the_cell's_lowest_and_highest_optical_vibration_per_cm": {"PBEsol": [51, 3300]}, "gap_eV": {"r²SCAN+rVV10": 2.6, "PBEsol": 2.26, "LDA": 2.2, "HSE06": 3.79, "dielectric-dependent hybrid": 3.63}, "dielectric-dependent_hybrid's_share_of_exact_exchange": 0.154, "space_group": {"r²SCAN+rVV10": "P1, whose arrangement is itself polar", "PBEsol": "P1, whose arrangement is itself polar", "LDA": "P1, whose arrangement is itself polar"}, "a_b_c_A": {"r²SCAN+rVV10": [4.754, 4.634, 3.027], "PBEsol": [4.772, 4.646, 3.015], "LDA": [4.718, 4.56, 2.995]}, "angles_deg": {"r²SCAN+rVV10": [89.7, 89.9, 86.9], "PBEsol": [89.7, 89.8, 86.6], "LDA": [89.7, 89.9, 87.4]}, "volume_per_formula_unit_A3": {"r²SCAN+rVV10": 33.3, "PBEsol": 33.36, "LDA": 32.18}, "mean_polar_shift_of_Ti_along_a_b_c_A": {"r²SCAN+rVV10": [0.049, 0.078, 0.012], "PBEsol": [0.053, 0.083, 0.014], "LDA": [0.042, 0.066, 0.01]}, "polarisation_of_the_ions'_shifts_by_formal_charges_uC_per_cm2": {"r²SCAN+rVV10": 16.5, "PBEsol": 17.4, "LDA": 14.3}, "what_explains_them_in_r²SCAN+rVV10": {"by_element": {"Ti": {"mean_bond_A": 1.936, "shortest_bond_A": 1.843, "coordination": 5.4, "largest_shift_A": 0.28, "mean_PBEsol_born_charge_along_a_b_c_e": [5.73, 5.6, 6.69]}, "Y": {"mean_bond_A": 2.208, "shortest_bond_A": 2.178, "coordination": 6.0, "largest_shift_A": 0.08, "mean_PBEsol_born_charge_along_a_b_c_e": [4.35, 4.22, 4.97]}, "O": {"largest_shift_A": 0.32, "mean_PBEsol_born_charge_along_a_b_c_e": [-2.81, -2.77, -3.26]}, "H": {"mean_bond_A": 0.978, "shortest_bond_A": 0.978, "coordination": 1.0, "largest_shift_A": 0.21, "mean_PBEsol_born_charge_along_a_b_c_e": [0.45, 0.85, 0.35]}}, "framework's_bonds": {"ideal": 48, "lost": 0, "new": 0}, "valence_edge": {"over_the_mean_potential_at_the_oxygen_cores_eV": 122.54, "elements'_shares": {"O": 0.98}}, "conduction_edge": {"over_the_mean_potential_at_the_oxygen_cores_eV": 125.14, "elements'_shares": {"Ti": 0.95, "O": 0.05}}}, "changes": {"from": "rutile TiO₂, stress-free", "1000 over the mean static permittivity": {"r²SCAN+rVV10": 12.0, "PBEsol": 12.5, "LDA": 10.8, "methods_agree_on_the_sign": "yes"}, "the permittivity between fields of ±1 MV/cm along the most polarisable axis": {"r²SCAN+rVV10": -232.4, "PBEsol": -338.3, "LDA": -196.5, "methods_agree_on_the_sign": "yes"}, "the gap, in eV": {"r²SCAN+rVV10": 0.39, "PBEsol": 0.39, "LDA": 0.36, "HSE06": 0.39, "dielectric-dependent hybrid": 0.63, "methods_agree_on_the_sign": "yes"}}, "r²SCAN+rVV10_structure": {"cell_A": [[4.879, 4.758, 0.017], [4.626, -4.507, -0.007], [-4.759, -0.141, -6.059]], "fractional_positions": {"Ti": "0.4032 0.8777 0.7624; 0.1357 0.6280 0.2552; 0.8669 0.3589 0.7283; 0.6276 0.1169 0.2490; 0.0270 0.9976 0.9899; 0.7853 0.7434 0.4973; 0.4642 0.4953 0.0100", "Y": "0.2533 0.2588 0.5005", "O": "0.3952 0.1863 0.7876; 0.3771 0.6023 0.7951; 0.0553 0.7519 0.4970; 0.4292 0.7367 0.5033; 0.0846 0.3132 0.2038; 0.1137 0.9004 0.2124; 0.1880 0.4880 0.9999; 0.8647 0.0651 0.7410; 0.8826 0.6761 0.7434; 0.5723 0.2580 0.4995; 0.9296 0.2372 0.4984; 0.6358 0.4320 0.2595; 0.3088 0.0153 0.0104; 0.6925 0.9834 0.0064; 0.6178 0.8215 0.2602; 0.7922 0.5279 0.9948", "H": "0.7694 0.6779 0.9943"}}, "notes_on_the_results": {"doubts": ["In r²SCAN+rVV10 and PBEsol the cell is polar, so its permittivity may be a frozen ferroelectric's, and far from that at room temperature."]}, "run_times": ["a search with the learned potential PET-MAD, 2 runs (25 atoms): 108 to 110 s each on 16 vCPUs (Intel Xeon).", "a search with the learned potential PET-MAD, 2 runs (25 atoms): 204 to 208 s each on 32 vCPUs (AMD EPYC).", "PBEsol relaxation in VASP, 10 runs (25 atoms): 221 to 1,152 s each on 16 vCPUs (AMD EPYC, Intel Xeon).", "PBEsol forces on displaced atoms in VASP, 22 runs (25 atoms): 744 to 1,534 s each on 16 vCPUs (AMD EPYC, Intel Xeon).", "r²SCAN+rVV10 relaxation in VASP, 3 runs (25 atoms): 588 to 1,368 s each on 16 vCPUs (AMD EPYC).", "PBEsol permittivity and Born charges by perturbation theory in VASP, 3 runs (25 atoms): 576 to 1,629 s each on 16 vCPUs (AMD EPYC, Intel Xeon).", "r²SCAN+rVV10 forces on displaced atoms in VASP, 13 runs (25 atoms): 597 to 1,413 s each on 16 vCPUs (AMD EPYC, Intel Xeon).", "r²SCAN+rVV10 relaxation under constant forces in VASP, 2 runs (25 atoms): 1,435 to 1,686 s each on 16 vCPUs (AMD EPYC, Intel Xeon).", "r²SCAN+rVV10 levels on a fine mesh in VASP (25 atoms): 396 s on 16 vCPUs (Intel Xeon).", "PBEsol relaxation under constant forces in VASP, 2 runs (25 atoms): 352 to 445 s each on 16 vCPUs (AMD EPYC).", "PBEsol levels on a fine mesh in VASP, 3 runs (25 atoms): 280 to 379 s each on 16 vCPUs (AMD EPYC).", "LDA relaxation in VASP, 2 runs (25 atoms): 387 to 418 s each on 16 vCPUs (AMD EPYC).", "LDA forces on displaced atoms in VASP, 9 runs (25 atoms): 136 to 1,428 s each on 16 vCPUs (AMD EPYC, Intel Xeon).", "LDA permittivity and Born charges by perturbation theory in VASP (25 atoms): 1,762 s on 16 vCPUs (AMD EPYC).", "LDA relaxation under constant forces in VASP, 2 runs (25 atoms): 377 to 380 s each on 16 vCPUs (AMD EPYC).", "LDA levels on a fine mesh in VASP (25 atoms): 716 s on 16 vCPUs (AMD EPYC).", "HSE06 single point in VASP, 2 runs (25 atoms): 678 to 762 s each on 32 vCPUs (AMD EPYC).", "dielectric-dependent hybrid single point in VASP (25 atoms): 526 s on 32 vCPUs (AMD EPYC)."]}